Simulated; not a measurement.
{"fragment": "Mo(CH2CCH2)Cp(CO)2", "formula": "MoC10H9O2", "abbreviations": {"Cp": "cyclopentadienyl, C5H5"}, "face": "Mo(321)", "about": "Part of a network of reactions for the thermal atomic layer deposition of Mo on itself. The slab was cut from the crystal at rev-vdW-DF2's lattice (a = 3.149 Å), and is 8.2 Å thick, with its lowest 45% of atoms held. It has narrow (110) terraces, between close-packed steps. In rev-vdW-DF2's tests of this slab with Cl, CO and an adatom, a finer k-mesh than the energies' moved an energy of adsorption by up to 0.02 eV (0.9%), a wider cell (where the site was the same) by 0.010 eV (0.5%), and more held layers by 0.007 eV (0.4%), where the percentages are of those energies' mean size.", "method": "Plane-wave PAW DFT. rev-vdW-DF2 made the structures and vibrations, from starts that learned potentials proposed, and r²SCAN+rVV10, optB88-vdW and RPBE are single points on those structures. optB88-vdW is close kin to rev-vdW-DF2, so their agreement shows little, and RPBE has no dispersion, so it binds large fragments too weakly. A star marks what is adsorbed. Each fragment is alone in its cell on a clean face, where a film that grows is crowded and rough. Energies are electronic, with no zero-point energy unless they say so. The slab is Mo99, with its lowest 45 atoms held, in a cell of 1.67 nm² by 25 Å, with a dipole correction. Its k-mesh is 2×2 shifted for structures and 2×2 shifted for energies, which are extrapolated from a Gaussian smearing of 0.2 eV. Each energy had a search for lower electronic states. rev-vdW-DF2's also tested for a magnet, and the other methods have spin only where it found one. Free molecules and solids were relaxed in rev-vdW-DF2 too, in cells and meshes of their own, and each method has one cutoff for them and the slab. Atoms count as bonded within 1.22 times the sum of their covalent radii plus 0.1 Å, and hollows of different stacking aren't told apart. Wavenumbers are with the slab held still, so by the reduced mass the stretch of a bond to one of its atoms is too low, by up to about half where that atom is much the lighter.", "search": "The learned potential PET-MAD relaxed 112 starts, which were made by docking it at random sites. It then tried 96 changes to the lowest. Another learned potential relaxed 144 more starts. DFT relaxed 4 of the proposed structures.", "known_errors": ["Against 9 binding energies of H, O and small molecules on Ru, Rh and Ir, derived from measurements, the mean absolute error was 0.33 eV (29% of the mean size) in rev-vdW-DF2, 0.49 (43%) in r²SCAN+rVV10, 0.33 (29%) in optB88-vdW and 0.29 (25%) in RPBE. In rev-vdW-DF2, all of them were too strong. RPBE's error is mostly that of NH₃ and two alkanes, which it binds too weakly or not at all. In rev-vdW-DF2, 7 differences between them of over 0.2 eV (0.61 on average) were 25% off, and 100% had the right sign. So rev-vdW-DF2 missed our pass mark (0.2 eV and 25%, with differences under 50% off and 85% right in sign). Trends between faces are barely tested. No measured case had a halogen, a precursor or a large ligand, or was on Mo or a compound.", "In all 26 whole reactions that were checked against tabulated enthalpies (of metal halides, carbonyls and RuO₄), all four methods put the way from the gaseous precursor to the film too far uphill, by a mean 1.6 to 1.9 eV a molecule (47% to 57% of the mean size). Their spread doesn't show this error, and how it's shared among the steps is unknown.", "A random 75 early fragments were searched again, about three times as hard and from another seed. In rev-vdW-DF2 that found a state over 0.1 eV lower (3% of a mean formation energy) in 6 of them, by at most 0.8 eV. The larger ones among them had had about 50 to 65 starts on PET-MAD, where later ones have 112."], "first_starts_that_became_something_else_on_PET-MAD": {"Mo(CH2CCH2)Cp(CO)* + CO*": 13, "Mo(CH2C(CH2)CO)Cp(CO)*": 5, "MoCp(CO)2* + CH2CCH2*": 3, "MoH(cyclo[CCHCHCHCH])(CH2CCH2)(CO)2*": 2, "others": 10}, "formation_energy_eV": {"reaction": "Mo(solid) + 10 CH4(g) + 2 H2O(g) → Mo(CH2CCH2)Cp(CO)2* + 17.5 H2(g)", "rev-vdW-DF2": 7.08, "r²SCAN+rVV10": 8.0, "optB88-vdW": 7.21, "RPBE": 11.43, "range": "4.35 eV, 52% of their mean size (0.92 eV without RPBE)", "signs": "agree"}, "in_rev-vdW-DF2": {"bonded": "Mo to 3 Mo; C to 2 Mo (×2); H to 1 Mo (×2); C to 3 Mo; C to 4 Mo (×2); O to 2 Mo; O to 3 Mo", "bonds_to_the_slab_Å": {"Mo1–Mo(s)": [2.83, 2.85, 3.23], "C2–Mo(s)": [2.29, 2.38], "H4–Mo(s)": [2.13], "C5–Mo(s)": [2.25, 2.56], "C6–Mo(s)": [2.29, 2.41, 2.42], "H8–Mo(s)": [2.04], "C19–Mo(s)": [2.14, 2.34, 2.43, 2.69], "O20–Mo(s)": [2.15, 2.21], "C21–Mo(s)": [2.25, 2.28, 2.35, 2.45], "O22–Mo(s)": [2.17, 2.2, 2.46]}, "own_bonds_Å": {"Mo1–C5": 2.17, "C2–C5": 1.47, "C5–C6": 1.5, "C6–H8": 1.14, "Mo1–C9": 2.38, "Mo1–C11": 2.36, "C9–C11": 1.43, "Mo1–C13": 2.32, "C11–C13": 1.42, "Mo1–C15": 2.32, "C13–C15": 1.43, "Mo1–C17": 2.36, "C9–C17": 1.43, "C15–C17": 1.42, "Mo1–C19": 2.01, "C19–O20": 1.37, "Mo1–C21": 2.08, "C21–O22": 1.42}, "bader_charge_e": -3.2, "bader_charges_e": {"Mo1": 1.3, "C2": -0.37, "C5": -0.48, "C6": -0.45, "C9": -0.14, "C11": -0.11, "C13": -0.12, "C15": -0.12, "C17": -0.11, "C19": -0.24, "O20": -1.11, "C21": -0.47, "O22": -1.09}, "work_function_eV": {"clean": 4.46, "with_it": 3.92}, "d_band_centre_of_the_bonded_atoms_when_clean_eV": -0.18, "largest_move_of_a_slab_atom_Å": 0.25, "wavenumbers_cm-1": "55 74 86 124 157 159 183 235 267 298 309 320 321 325 336 352 360 366 372 415 420 441 470 511 532 566 589 594 606 656 787 812 818 821 825 833 851 896 904 964 995 1003 1010 1045 1051 1051 1061 1111 1137 1161 1248 1280 1342 1349 1357 1412 1420 2469 2559 2574 2967 3127 3135 3146 3151 3161", "poses_and_their_eV_above_it_on_the_structures_mesh": [["Mo to 3 Mo; C to 2 Mo (×2); H to 1 Mo (×2); C to 3 Mo; C to 4 Mo (×2); O to 2 Mo; O to 3 Mo", 0.0], ["Mo to 5 Mo; C to 2 Mo (×3); C to 3 Mo; O to 2 Mo; C to 4 Mo; O to 3 Mo", 0.09], ["Mo to 6 Mo; C to 2 Mo (×3); C to 1 Mo; C to 4 Mo; O to 3 Mo; C to 3 Mo; O to 1 Mo", 0.22]], "structure_Å": "Mo1 0.00 0.00 1.54; C2 2.16 2.26 1.21; H3 1.63 2.77 2.03; H4 3.26 2.55 1.25; C5 1.95 0.82 1.03; C6 3.13 -0.09 1.01; H7 4.03 0.39 1.50; H8 2.86 -0.97 1.69; C9 0.60 -1.29 3.45; H10 1.24 -2.17 3.40; C11 1.03 0.05 3.67; H12 2.06 0.38 3.80; C13 -0.12 0.89 3.68; H14 -0.14 1.97 3.82; C15 -1.27 0.06 3.48; H16 -2.30 0.40 3.43; C17 -0.82 -1.28 3.34; H18 -1.45 -2.15 3.15; C19 -1.19 1.52 1.00; O20 -2.05 2.41 1.58; C21 -0.89 -1.48 0.39; O22 -1.37 -2.75 0.84; Mo(s) 0.42 -1.15 -1.45; Mo(s) -1.73 0.31 -0.68; Mo(s) 0.68 1.88 -0.50; Mo(s) 3.09 3.26 -0.74; Mo(s) 2.71 0.25 -1.34; Mo(s) 2.94 -2.16 0.02; Mo(s) 5.28 -0.53 -0.01; Mo(s) -1.27 3.64 0.01; Mo(s) -3.66 2.11 0.10; Mo(s) -2.04 -2.52 -1.51; Mo(s) 0.59 -3.28 0.04; Mo(s) -1.93 -4.70 0.00"}, "run_times": ["a search for a fragment's poses with the learned potential PET-MAD (121 atoms): 1,726 s on 16 vCPUs (Intel Xeon).", "relaxations with a learned potential, and not DFT (121 atoms): 46 s on one shared H100.", "rev-vdW-DF2 relaxation of a slab, 5 runs (99 to 121 atoms): 82 to 2,010 s each on 16 vCPUs (AMD EPYC, Intel Xeon).", "rev-vdW-DF2 single point on a slab, with a search for lower electronic states, 4 runs (99 to 121 atoms): 57 to 800 s each on 16 vCPUs (AMD EPYC, Intel Xeon).", "r²SCAN+rVV10 single point on a slab, with a search for lower electronic states, 2 runs (99 to 121 atoms): 197 to 391 s each on 16 vCPUs (AMD EPYC).", "optB88-vdW single point on a slab, with a search for lower electronic states, 2 runs (99 to 121 atoms): 90 to 133 s each on 16 vCPUs (AMD EPYC, Intel Xeon).", "RPBE single point on a slab, with a search for lower electronic states, 2 runs (99 to 121 atoms): 51 to 112 s each on 16 vCPUs (AMD EPYC, Intel Xeon).", "rev-vdW-DF2 force constants of an adsorbate by finite differences in the DFT code, 4 runs (121 atoms): 1,395 to 2,088 s each on 16 vCPUs (AMD EPYC, Intel Xeon)."]}